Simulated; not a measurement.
{"formula": "VFe5Si2", "space_group": "R-3m", "property": "Bader charges", "method": {"name": "r²SCAN, with Bader's analysis of the density", "program": "our DFT code", "known_error": "In our tests on over 100 crystals, our DFT code's and VASP's mean charges of an element differed by 0.01 e in the median, and by about 0.3 e at most, in perchlorates, where our DFT code's match a calculation with all the electrons."}, "notes": ["Sites are numbered by element in the order of the structure's list, and are given only where an element's atoms differ by 0.05 e or more.", "A Bader charge is not an oxidation state: in a salt it's usually smaller, and in an alloy it also counts how the atoms share the space.", "Our own script averages the atoms' charges, and gives any maximum of the density on a bond between two like atoms of a non-metal or metalloid to those atoms.", "Electrons between the atoms, as in an electride, count as an atom's unless the density has a maximum there.", "The remaining notes are on the crystal's structure and ground state.", "r²SCAN puts the magnetic metals Cr, Fe and Co too low in energy beside many of their compounds, so one that has been made can seem unstable, most of all where that element is among its competing phases.", "r²SCAN can give a metal moments that are too large, or that the real one lacks, and can choose the wrong order."], "values": {"mean_charges_e": {"V": 1.04, "Fe": -0.18, "Si": -0.07}, "charges_of_unlike_sites_e": {"Fe1": 0.36, "Fe2": -0.25, "Fe3": -0.38}, "mean_basin_volumes_Å3": {"V": 8.7, "Fe": 10.9, "Si": 11.9}}, "structure": {"cell": {"a": 3.947, "c": 19.286}, "sites": [["V", "3a", 0, 0, 0], ["Fe", "3b", 0, 0, 0.5], ["Fe", "6c", 0, 0, 0.1232], ["Fe", "6c", 0, 0, 0.3734], ["Si", "6c", 0, 0, 0.249]], "relaxed_in": "r²SCAN", "starting_structure": "a guess, made by putting other elements into another crystal's structure, and relaxing or resizing it with learned potentials"}, "ground_state": {"method": "r²SCAN", "program": "our DFT code", "energy_above_hull_meV_per_atom": 29, "magnetic_order": "antiferromagnetic"}, "run_times": {"this_property": ["Our DFT code, r²SCAN single point with Bader charges (16 atoms, 675 k-points, spin-polarised): 54 s on 16 vCPUs (Intel Xeon)."]}}